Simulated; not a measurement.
{"formula": "BaAm(PO4)2", "space_group": "C2/c", "property": "relaxed structure and formation energy", "method": {"name": "r²SCAN", "program": "dft", "known_error": "On compounds of Pa to Cm in our tests, with or without rVV10, it missed over 50 measured formation enthalpies by 0.07 to 0.08 eV per atom and 147 volumes by 2.2% on average."}, "notes": ["DFT took every step of the relaxation. No distortion of lower symmetry was looked for, except any that an order of spins or orbitals brings, so the crystal may be unstable against one.", "The values with spin–orbit coupling rest on a further run, with no atom moved and the spins started along c. All the others leave it out. With Pa to Cm we haven't tested the coupling's effect on the formation energy against measurement, and it can differ much between functionals and between programs.", "The hull is built from a list of measured and predicted phases of these elements, in the same method. Most of those were relaxed by a learned potential and then loosely by DFT, which in a few left the potential's cell as it was.", "In our tests the cohesive energies of Th to Cm missed by up to 1 eV per atom.", "The density takes Am's mass number as 243.", "A label such as O1 counts that element's sites, in the structure's order.", "Our list of phases has no other structure of this formula, so none was compared.", "Nearly all the compounds of Am from which the hull is built are copies of like elements' compounds, so a missing competing phase is likelier than usual.", "A partly filled 5f shell has several states in r²SCAN, and a calculation can end in one that is up to 0.1 eV per atom above the lowest, with another gap and another ranking of the magnetic orders. In our tests against measurement, r²SCAN bound trivalent americium too weakly, by about 0.8 eV for each Am atom, and tetravalent by 0.4. So it can make americium divalent where it really isn't.", "The moments on americium are the spins alone, without the orbital moment, which opposes the spin and is usually as large or larger. The real moments on americium, and their order, may be quite different, or they may vanish.", "Americium has no stable isotope, so this crystal is radioactive.", "r²SCAN can choose the wrong magnetic order, or give one to a crystal that really has none."], "caution": "Some of these results are doubtful; see the notes after them.", "values": {"formation_energy_eV_per_atom": -2.9, "energy_above_hull_meV_per_atom": 0, "cohesive_energy_eV_per_atom": 5.72, "band_gap_eV": 0.58, "gap_is_direct": false, "least_direct_gap_eV": 0.63, "density_g_per_cm3": 6.11, "volume_Å3_per_atom": 12.92, "magnetic_order": "ferromagnetic", "kind_of_order_is_decided_in_this_method": false, "net_moment_μB_per_formula_unit": 5.0, "formation_energy_with_spin_orbit_eV_per_atom": -2.933, "band_gap_with_spin_orbit_eV": 0.62, "dimensions_of_bonding": 3, "is_polar": false, "nearest_neighbours_Å": {"P–O": 1.53, "Am–O": 2.31, "Ba–O": 2.78}, "neighbours": {"Ba": "14 O at 2.78 to 3.35 Å", "Am": "8 O at 2.31 to 2.52 Å [2 more O at 3.25 Å]", "P": "4 O (2 at 1.53 and 2 at 1.55 Å)", "O1": "1 P at 1.53 Å, 1 Am at 2.52 Å and 1 Ba at 2.78 Å", "O2": "1 P at 1.53 Å, 1 Am at 2.32 Å and 2 Ba at 2.99 and 3.35 Å", "O3 and O4": "1 P at 1.55 Å, 1 Am at 2.31 to 2.38 Å and 2 Ba at 2.98 to 3.19 Å"}, "shortest_distances_of_other_pairs_Å": {"Ba–P": 3.62}, "lowest_mixture_of_other_formulas": [{"formula": "AmPO4", "space_group": "P2_1/c", "share_of_atoms": 0.5, "formation_energy_eV_per_atom": -2.998, "structure_is_by_analogy": true}, {"formula": "Ba2P2O7", "space_group": "Pnma", "share_of_atoms": 0.458, "formation_energy_eV_per_atom": -3.018, "structure_is_from": "the Materials Project"}, {"formula": "O2", "space_group": "C2/m", "share_of_atoms": 0.042, "formation_energy_eV_per_atom": -0.028, "structure_is_from": "the Materials Project"}], "energy_above_that_mixture_meV_per_atom": -16}, "structure": {"cell": {"a": 12.8, "b": 5.332, "c": 9.313, "beta": 102.58}, "sites": [["Ba", "4c", 0.25, 0.25, 0], ["Am", "4e", 0, 0.1915, 0.25], ["P", "8f", 0.0892, 0.259, 0.6116], ["O", "8f", 0.0295, 0.1932, 0.9116], ["O", "8f", 0.1157, 0.4866, 0.1879], ["O", "8f", 0.1253, 0.2722, 0.4634], ["O", "8f", 0.1483, 0.0416, 0.7064]], "relaxed_in": "r²SCAN", "before_relaxation": {"source": "a guess, made by putting other elements into another crystal's structure, with its cell estimated from like compounds, by learned potentials and a fit to DFT's volumes", "space_group": "C2/c", "cell": {"a": 12.711, "b": 5.378, "c": 9.452, "beta": 102.65}, "sites": [["Ba", "4c", 0.25, 0.25, 0], ["Am", "4e", 0, 0.1824, 0.25], ["P", "8f", 0.0883, 0.2639, 0.6111], ["O", "8f", 0.0296, 0.1798, 0.9093], ["O", "8f", 0.1064, 0.4795, 0.1837], ["O", "8f", 0.1221, 0.2859, 0.4642], ["O", "8f", 0.1534, 0.0588, 0.7063]]}}, "notes_on_the_results": {"notes": ["Through its 14 O, Ba shares faces with 2 Am, edges with 6 Ba, 4 Am and 6 P, and corners with 2 P. Through its 8 O, Am shares faces with 2 Ba, edges with 4 Ba and 2 P, and corners with 4 P. Through its 4 O, P shares edges with 3 Ba and 1 Am, and corners with 1 Ba and 2 Am.", "The formation energy is relative to bcc Ba, distorted double hcp Am (antiferromagnetic in r²SCAN, unlike the real metal), black P (measured enthalpies usually start from red P or else from white P, which lies higher) and O₂ molecules.", "The relaxed crystal is itself among the listed phases, one built by analogy with a form of BaNpP₂O₈.", "The magnetic order is undecided, since the lowest states are too close to rank with confidence.", "The band gap is indirect, from a point near k = (1, 0.16, 0) to Γ. Both edges of the gap belong to the majority spin. The least direct gap within one spin lies at the zone-boundary point k = (1, 0, 0). r²SCAN puts the filled 5f levels of americium too high and the empty ones too low, so the real gap may be much wider than r²SCAN's, as it was by 1.5 to 2 eV in our tests of three dioxides. Here k is in the reciprocal axes of the conventional cell.", "Spin–orbit coupling changes the gap by at most a third, and on average narrows the direct gaps by under a third of the least one, so the bands are taken not to be inverted by it."]}, "run_times": {"relaxation_and_ground_state": ["r²SCAN single point (24 atoms, 30 k-points, spin-polarised): 1.7 min on 4 vCPUs (Intel Xeon).", "r²SCAN single point, 16 runs (spin-polarised): from 13 s (24 atoms, 50 k-points, light settings) to 74 s (24 atoms, 120 k-points) on 16 vCPUs, summing to 7.9 min.", "r²SCAN relaxation (24 atoms, 60 k-points, spin-polarised, 9 steps): 2.0 min on 16 vCPUs (AMD EPYC).", "r²SCAN single point with band energies, 3 runs (24 atoms, spin-polarised): from 27 s (50 k-points, bands at 19 k-points) to 48 s (120 k-points, bands at 141 k-points) on 16 vCPUs (AMD EPYC), summing to 1.8 min.", "r²SCAN+SOC single point with band energies, 2 runs (24 atoms, 50 k-points): 2.9 min (bands at 19 k-points) and 9.6 min (with a search for the band edges over many further k-points) on 16 vCPUs (AMD EPYC).", "Together these used 6.6 vCPU-hours."]}}